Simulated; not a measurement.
{"film": "amorphous In–Ga–Sn oxide (In:Ga:Sn = 4:1:1)", "defect": "one added H", "series": "Added H atoms in amorphous In–Ga–Sn oxide (In:Ga:Sn = 4:1:1), from site to site", "method": "Plane-wave PAW DFT in our DFT code, at the one k-point (¼, ¼, ¼) and at the film's own fixed lattice. r²SCAN found the structures, with the middle of a smooth cutoff at 330 eV in the searches and then at 540 eV. HSE06, DD-PBE0 and HISS are single points at those structures, at 510 eV. DD-PBE0 has 1/ε∞ = 0.254 of exact exchange, by the film's calculated ε∞, and HISS is a double range-separated hybrid. An even number of electrons was relaxed without spin, and then tested for a lower magnetic state in r²SCAN, but in the hybrids only at saddles with a narrow gap. \"HSE06, relaxed\" is no single point, but has each structure converged again in HSE06. At each charge DFT relaxed starting structures about the site, and for a full shell that stayed there a learned potential proposed more. The lowest form at the site was taken, which needn't be the lowest in the cell. Where hops were searched, it then settled, step by step, into any lower minimum that it reaches with its electrons kept, either over less than 0.2 eV or, if that minimum is no hop away, by a way no higher than its lowest hop. Values are for the settled form unless they say otherwise. H was searched throughout one sphere, of radius 3.5 Å about an O, so its forms lie at different places. At +1 it's a hydroxyl. At −1 it was searched as H⁻ on metal, and separately as a hydroxyl beside two electrons that metals trap within 4.2 Å of the H, and a level takes the lower of those in each method unless it says otherwise. That second search mostly began by drawing two metals together as the O between them made way, or by making room for a lone pair on any Sn, Sb or Ge. It had no learned potential, hops or settling, so how fast its form arises is unknown, and charge 0 wasn't started from it. A hop moves an O or H by over 1.5 Å to another site, or changes what an H is bonded to. It keeps any trapped electrons at every minimum and saddle on its way, and in r²SCAN has a barrier back of at least 0.15 eV. Its barrier is r²SCAN's highest saddle over the start, with no zero-point energy or correction for images. Where it has several, those within 0.1 eV of that one were tested too, and some lower ones, as where its prefactor is large. Its rate adds the waiting time over any of them that lengthens the wait by a quarter or more in some method. An untested one may still be the slowest. A rate is along that one way, and counts no time in any minimum but the start. A hop's end may fall further. A single hop may be undone, so these aren't the activation energies of diffusion. Climbing-image nudged elastic bands (NEBs) ran towards the likeliest neighbouring minima. A saddle was sought at each hump, and any that converged was relaxed down both sides, until saddles, or NEBs with no hump, joined the two ends, or a few rounds had run. The lowest hops found are given, with each sort of end in turn. Rates are from harmonic transition-state theory with quantum modes and no thermal expansion, times Skodje and Truhlar's tunnelling factor for a parabolic barrier. A prefactor is one saddle's rate divided by exp(−barrier/kT), so it includes the zero-point energy, which the barrier leaves out. Every method's rate has r²SCAN's prefactor, in which any other mode within 15 cm⁻¹ of zero counts as 15. The modes are the whole cell's, at the lower cutoff. Structures and charges are r²SCAN's. A metal counts as bonded to O and to H within 2.65 and 2.45 Å for In, 2.35 and 2.2 Å for Ga and 2.6 and 2.35 Å for Sn. A bond to O is broken or made if it passes that by 0.15 Å on both sides. Coordinates are in Å from the O, the vacant site, the H or the middle of two H.", "film's_making": "The film is modelled by 6 cubic and periodic cells of 155 atoms, with no surface and no hydrogen of their own. They're fully oxidised (In at +3, Ga at +3, Sn at +4), so no cation dopes them, and they have no carriers. A learned potential cooled each from a melt, at 30 K/ps from 1,900 to 700 K, at no pressure. Its cations began mixed at random, and cells so small can't show whether they would separate. r²SCAN relaxed the cells to zero pressure, though a cube keeps a shear stress, mostly of 1 to 2 GPa, and aged them: it put a vacancy (neutral, and +2) or a proton at each O, or a hydride beside each metal atom, relaxed, undid that and relaxed again, and kept forms that were over 0.04 eV lower with no O–O or metal–metal bond. A wider search can still find lower ones. A sputtered or ALD film isn't made so, and its structure may differ.", "known_errors": "A random sample of defects was repeated, across some tens of amorphous oxides of In or Sn with various other cations. At the same structures, 55 r²SCAN barriers differed in VASP by 0.04 eV (root mean square; 5% of their mean). Against the RPA at the same structures, 227 barriers differed by 14% of their mean in r²SCAN, 8% in HSE06, 7% in DD-PBE0 and 18% in HISS (root mean squares). On average r²SCAN's were 7% lower, and HISS's 7% higher. The following tests are of the same methods in amorphous In–Ga–Zn oxides, and not in this film. At 34 sites r²SCAN's search was repeated with twice the effort and another seed. Of their 50 lowest barriers, 37 stayed within 0.05 eV. The rest moved by a median of 24%, and three several-fold, mostly as the defect began in another form. At the full cutoff and with opposite finite differences, 12 hops' r²SCAN prefactors moved by 0.08 of a decade (root mean square; 20%), but the harmonic approximation itself wasn't tested. Converged again in cells eight times as large, in r²SCAN at the lower cutoff, 61 barriers moved by 0.10 eV (root mean square; 12% of their mean), and most where the defect rearranges the film widely. Nine more had saddles whose filled level lay over r²SCAN's conduction edge or within 0.3 eV of it, and at least four of those ionised. Even with their electrons kept at the defect, the nine fell by 25% on average (17% in HSE06 at those structures), and two by over 75%. ", "lab_check": "Nothing that this method gives for defects in this film has been checked against measurements. Against six measured amorphous oxides with Sn or Mg, HSE06's gaps were on average 31% too narrow, and HISS's and DD-PBE0's 12 and 15% off (root mean squares). What follows is of the same method in oxides of In, Ga and Zn alone. We found no measurement of single hops in a film, or of H⁻'s, so only H⁺'s long-range diffusion was tested. For H⁺ in crystalline In₂O₃, HSE06's diffusivity at 450 °C was 6 times the measured one, within our bar of 30 times, but its activation energy was 44% (0.21 eV) too high, which misses our bar of 25%. In amorphous InGaZnO₄, HSE06's diffusivity (a geometric mean of eight cells) was off from four measured ones by a factor of 12 (from the logarithms' root mean square), within the bar of 30, being about 12 times too low at 100 °C and 19 times too high at 400. Its activation energy was 54% (0.44 eV) over the slope through those four, which misses the bar of 25%, and the other methods' were 46 to 68% over. The search was widened after the first comparison, in which HSE06 had a factor of 14 and 61%. The four are from one study, by way of a later paper's figure, of films rich in H whose ratio we took to be 1:1:1, and don't lie on one line: deuterium's slope up to 200 °C is 0.89 eV, and H's from 300 °C is 1.29. In crystalline ZnO, where we set no bar as measured slopes disagree, HSE06's diffusivity at 300 °C was about 85 times two measured ones, which traps may lower. Models of films' anneals and transistors' drift that were built on like calculations have missed their tests against measurements.", "cell": {"atoms": "In40 Ga10 Sn10 O95", "side_Å": 12.66, "film's_density_g/cm³": 6.61}, "site": "cell 5, site 103, an O that was chosen at random, apart from its cell's others", "charges": [{"charge": "+1", "start": {"hydrogen_is": "a hydroxyl", "hydrogen": [{"nearest_O_Å": 0.998, "next_O_Å": 1.6, "between_those_O_Å": 2.56, "nearest_O's_metals": "Sn at 2.10 Å (5 O), In at 2.22 Å (5 O)", "Bader_charge_e": 0.63}]}, "search": "19 relaxations at neighbouring places, 36 NEBs and 43 saddles", "hops": [{"hop": "the proton moves to another O", "saddles_on_the_way": 1, "H_moves_Å": [1.63], "film's_change": {"furthest_move": "O by 0.33 Å"}, "saddle": {"its_unstable_mode_moves_most": "H", "hydrogen": [{"nearest_O_Å": 1.206, "next_O_Å": 1.31, "between_those_O_Å": 2.46, "nearest_O's_metals": "Sn at 2.24 Å (6 O), In at 2.25 Å (6 O), In at 2.30 Å (6 O)", "Bader_charge_e": 0.61}], "atoms_within_3.5_Å_of_the_moving_H_xyz": "H 0.00 0.00 0.00; O 0.11 -0.66 -1.00; O -0.47 0.99 0.72; In -0.97 1.19 -1.68; O 0.81 -0.96 2.05; O -1.77 -1.82 1.00; O 2.42 1.17 0.68; Ga 0.03 -2.49 1.21; O -2.67 0.02 -0.96; In -1.79 -1.94 -1.16; O 0.82 2.18 -1.73; In -2.55 0.63 1.28; Sn 0.87 2.10 1.88; Sn 1.50 -2.36 -1.44; In 2.83 -0.90 1.29; In 2.50 1.04 -1.82; O 2.88 -0.93 -1.22; O 1.89 -2.69 0.56; O -0.23 -3.33 -0.73", "imaginary_wavenumber_cm⁻¹": 1182}, "end": {"hydrogen_is": "a hydroxyl", "hydrogen": [{"nearest_O_Å": 0.988, "next_O_Å": 1.96, "between_those_O_Å": 2.75, "nearest_O's_metals": "Sn at 2.23 Å (6 O), In at 2.29 Å (6 O), In at 2.35 Å (6 O)", "Bader_charge_e": 0.6}]}, "end_over_the_start_eV": {"r²SCAN": 0.66, "HSE06": 0.69, "DD-PBE0": 0.69, "HISS": 0.74, "HSE06, relaxed": 0.69}, "barrier_eV": {"r²SCAN": 0.88, "HSE06": 0.97, "DD-PBE0": 0.98, "HISS": 1.11, "HSE06, relaxed": 0.97}, "barrier's_range_across_methods": {"eV": 0.23, "percent_of_their_mean": 24}, "zero-point_change_eV": -0.14, "rates": {"100 °C": {"prefactor_THz": 1500.0, "log10_of_the_rate_per_second": {"r²SCAN": 3.3, "HSE06": 2.1, "DD-PBE0": 2.0, "HISS": 0.2, "HSE06, relaxed": 2.1}, "range_in_decades": 3.1, "H's_rate_over_D's": 4.1}, "250 °C": {"prefactor_THz": 420.0, "log10_of_the_rate_per_second": {"r²SCAN": 6.2, "HSE06": 5.3, "DD-PBE0": 5.2, "HISS": 3.9, "HSE06, relaxed": 5.3}, "range_in_decades": 2.2, "H's_rate_over_D's": 2.8}, "400 °C": {"prefactor_THz": 220.0, "log10_of_the_rate_per_second": {"r²SCAN": 7.8, "HSE06": 7.1, "DD-PBE0": 7.0, "HISS": 6.0, "HSE06, relaxed": 7.1}, "range_in_decades": 1.7, "H's_rate_over_D's": 2.3}}}, {"hop": "the proton moves to another O", "saddles_on_the_way": 2, "at_the_highest": "H turns on its O", "H_moves_Å": [2.82], "film's_change": {"furthest_move": "O by 1.10 Å", "move_over_0.5_Å": "1 O and 1 In", "bonds_broken": "2 In–O", "bonds_made": "1 In–O"}, "saddle": {"its_unstable_mode_moves_most": "H", "hydrogen": [{"nearest_O_Å": 0.971, "next_O_Å": 2.07, "between_those_O_Å": 2.67, "nearest_O's_metals": "Sn at 2.05 Å (5 O), In at 2.28 Å (6 O)", "Bader_charge_e": 0.55}], "atoms_within_3.5_Å_of_the_moving_H_xyz": "H 0.00 0.00 0.00; O 0.52 -0.56 -0.60; O -1.61 1.04 -0.78; O 0.81 1.03 1.62; In -1.68 -1.18 -0.75; Sn 2.17 0.43 0.10; O -1.63 -1.14 1.37; In -0.89 2.16 0.95; O 1.70 2.01 -0.96; O 1.93 -2.77 0.04", "imaginary_wavenumber_cm⁻¹": 563}, "end": {"hydrogen_is": "a hydroxyl", "hydrogen": [{"nearest_O_Å": 1.02, "next_O_Å": 1.5, "between_those_O_Å": 2.51, "nearest_O's_metals": "In at 2.15 Å (5 O), In at 2.25 Å (6 O), In at 2.36 Å (6 O)", "Bader_charge_e": 0.61}]}, "end_over_the_start_eV": {"r²SCAN": 0.66, "HSE06": 0.65, "DD-PBE0": 0.65, "HISS": 0.62, "HSE06, relaxed": 0.65}, "barrier_eV": {"r²SCAN": 1.14, "HSE06": 1.15, "DD-PBE0": 1.15, "HISS": 1.17, "HSE06, relaxed": 1.15}, "barrier's_range_across_methods": {"eV": 0.03, "percent_of_their_mean": 3}, "zero-point_change_eV": -0.01, "rates": {"100 °C": {"prefactor_THz": 16.0, "log10_of_the_rate_per_second": {"r²SCAN": -2.2, "HSE06": -2.3, "DD-PBE0": -2.3, "HISS": -2.7, "HSE06, relaxed": -2.3}, "range_in_decades": 0.4, "H's_rate_over_D's": 1.3}, "250 °C": {"prefactor_THz": 17.0, "log10_of_the_rate_per_second": {"r²SCAN": 2.2, "HSE06": 2.2, "DD-PBE0": 2.2, "HISS": 1.9, "HSE06, relaxed": 2.2}, "range_in_decades": 0.3, "H's_rate_over_D's": 1.2}, "400 °C": {"prefactor_THz": 19.0, "log10_of_the_rate_per_second": {"r²SCAN": 4.7, "HSE06": 4.7, "DD-PBE0": 4.7, "HISS": 4.5, "HSE06, relaxed": 4.7}, "range_in_decades": 0.2, "H's_rate_over_D's": 1.2}}}, {"hop": "the proton moves to another O", "saddles_on_the_way": 1, "H_moves_Å": [1.62], "film's_change": {"furthest_move": "In by 0.32 Å", "bonds_made": "1 In–O"}, "saddle": {"its_unstable_mode_moves_most": "H", "hydrogen": [{"nearest_O_Å": 1.226, "next_O_Å": 1.32, "between_those_O_Å": 2.53, "nearest_O's_metals": "Ga at 1.93 Å (5 O), In at 2.29 Å (5 O), In at 2.35 Å (6 O)", "Bader_charge_e": 0.6}], "atoms_within_3.5_Å_of_the_moving_H_xyz": "H 0.00 0.00 0.00; O -0.48 -1.13 -0.02; O 0.29 1.28 -0.11; O 1.96 -0.49 1.06; In -1.87 1.39 0.24; Ga 1.21 -2.05 0.16; O -1.61 0.31 -2.02; O 1.18 -0.42 -2.53; In -0.65 -1.57 -2.32; In 0.17 1.50 -2.48; O -1.69 1.06 2.37; Sn 1.83 2.42 0.96; In -2.47 -1.84 0.84; Ga 1.70 -0.71 2.82; O 0.03 -1.37 3.18; O -3.45 0.00 0.41; O 0.82 -2.95 -1.67", "imaginary_wavenumber_cm⁻¹": 1282}, "end": {"hydrogen_is": "a hydroxyl", "hydrogen": [{"nearest_O_Å": 0.982, "next_O_Å": 2.11, "between_those_O_Å": 3.07, "nearest_O's_metals": "Ga at 2.01 Å (5 O), In at 2.24 Å (5 O), In at 2.39 Å (6 O)", "Bader_charge_e": 0.59}]}, "end_over_the_start_eV": {"r²SCAN": 0.91, "HSE06": 0.96, "DD-PBE0": 0.96, "HISS": 1.0, "HSE06, relaxed": 0.96}, "barrier_eV": {"r²SCAN": 1.23, "HSE06": 1.39, "DD-PBE0": 1.39, "HISS": 1.58, "HSE06, relaxed": 1.39}, "barrier's_range_across_methods": {"eV": 0.35, "percent_of_their_mean": 25}, "zero-point_change_eV": -0.16, "rates": {"100 °C": {"prefactor_THz": 12000.0, "log10_of_the_rate_per_second": {"r²SCAN": -0.6, "HSE06": -2.6, "DD-PBE0": -2.7, "HISS": -5.2, "HSE06, relaxed": -2.7}, "range_in_decades": 4.7, "H's_rate_over_D's": 5.7}, "250 °C": {"prefactor_THz": 2400.0, "log10_of_the_rate_per_second": {"r²SCAN": 3.5, "HSE06": 2.0, "DD-PBE0": 2.0, "HISS": 0.2, "HSE06, relaxed": 2.0}, "range_in_decades": 3.3, "H's_rate_over_D's": 3.2}, "400 °C": {"prefactor_THz": 1100.0, "log10_of_the_rate_per_second": {"r²SCAN": 5.8, "HSE06": 4.7, "DD-PBE0": 4.6, "HISS": 3.2, "HSE06, relaxed": 4.6}, "range_in_decades": 2.6, "H's_rate_over_D's": 2.5}}, "notes": ["Its prefactor is unusually large, as the modes are much softer at the saddle. The harmonic rate may be too high."]}]}, {"charge": "−1", "start": {"hydrogen_is": "H on metal", "hydrogen": [{"nearest_O_Å": 2.339, "its_metals": "Ga at 1.76 Å (4 O), In at 1.87 Å (5 O), In at 2.28 Å (6 O)", "Bader_charge_e": -0.49}]}, "search": "22 relaxations at neighbouring places, 12 NEBs and 19 saddles", "ionising": "It can give electrons to the conduction band, as it becomes a hydroxyl. In r²SCAN the lowest such way found has its top 0.89 eV over the start. That is only an upper bound, and has no rate, since the band lies well over its true edge at this k-point.", "hops": [{"hop": "H moves among the metals", "saddles_on_the_way": 1, "H_moves_Å": [2.59], "film's_change": {"furthest_move": "In by 0.59 Å", "move_over_0.5_Å": "1 In and 1 O", "bonds_made": "1 In–O"}, "saddle": {"its_unstable_mode_moves_most": "H", "hydrogen": [{"nearest_O_Å": 2.08, "its_metals": "Ga at 1.81 Å (4 O), In at 1.86 Å (5 O), In at 2.43 Å (6 O)", "Bader_charge_e": -0.44}], "atoms_within_3.5_Å_of_the_moving_H_xyz": "H 0.00 0.00 0.00; Ga -0.60 1.67 -0.37; In 1.80 -0.38 -0.23; O -1.96 0.41 -0.55; O 1.31 1.77 0.11; O 0.41 -2.02 -0.82; In -1.63 -1.77 -0.28; O -0.71 1.08 2.43; O 1.94 -0.27 1.98; In 0.12 -0.87 2.87; O -1.50 -1.79 1.90; In 0.06 -1.28 -2.88; O -0.53 2.48 -2.12; O 2.26 -0.68 -2.36; In 1.23 2.17 2.30", "imaginary_wavenumber_cm⁻¹": 195}, "end": {"hydrogen_is": "H on metal", "hydrogen": [{"nearest_O_Å": 2.256, "its_metals": "In at 1.89 Å (5 O), In at 1.94 Å (5 O), In at 2.28 Å (6 O)", "Bader_charge_e": -0.47}]}, "end_over_the_start_eV": {"r²SCAN": 0.53, "HSE06": 0.53, "DD-PBE0": 0.52, "HISS": 0.53}, "barrier_eV": {"r²SCAN": 0.85, "HSE06": 0.83, "DD-PBE0": 0.83, "HISS": 0.92, "HSE06, relaxed": 0.82}, "barrier's_range_across_methods": {"eV": 0.11, "percent_of_their_mean": 13}, "zero-point_change_eV": -0.04, "rates": {"100 °C": {"prefactor_THz": 74.0, "log10_of_the_rate_per_second": {"r²SCAN": 2.4, "HSE06": 2.7, "DD-PBE0": 2.6, "HISS": 1.4, "HSE06, relaxed": 2.8}, "range_in_decades": 1.5, "H's_rate_over_D's": 1.3}, "250 °C": {"prefactor_THz": 67.0, "log10_of_the_rate_per_second": {"r²SCAN": 5.7, "HSE06": 5.8, "DD-PBE0": 5.8, "HISS": 4.9, "HSE06, relaxed": 6.0}, "range_in_decades": 1.0, "H's_rate_over_D's": 1.3}, "400 °C": {"prefactor_THz": 65.0, "log10_of_the_rate_per_second": {"r²SCAN": 7.5, "HSE06": 7.6, "DD-PBE0": 7.6, "HISS": 6.9, "HSE06, relaxed": 7.7}, "range_in_decades": 0.8, "H's_rate_over_D's": 1.2}}, "notes": ["At the end, relaxing in HSE06 led to another structure, with a move of 1.0 Å, so that has no value."]}, {"hop": "H moves among the metals", "saddles_on_the_way": 1, "H_moves_Å": [3.62], "film's_change": {"furthest_move": "In by 0.34 Å"}, "saddle": {"its_unstable_mode_moves_most": "H", "hydrogen": [{"nearest_O_Å": 2.287, "its_metals": "Ga at 1.79 Å (4 O), In at 2.21 Å (6 O)", "Bader_charge_e": -0.47}], "atoms_within_3.5_Å_of_the_moving_H_xyz": "H 0.00 0.00 0.00; Ga 1.22 0.32 1.27; In 0.81 0.45 -2.01; O 1.88 1.27 -0.30; O 0.27 -1.15 1.99; O -1.17 1.51 -1.66; O -2.26 -1.24 -0.38; In -1.80 -1.01 1.70; O -0.75 -1.03 -2.63; O 2.38 -0.96 -1.68; O 1.04 1.97 2.13; Sn -2.59 0.04 -1.93; In -1.96 2.58 0.09; O -2.51 1.32 1.78; O 0.14 -3.43 -0.40", "imaginary_wavenumber_cm⁻¹": 268}, "end": {"hydrogen_is": "H on metal", "hydrogen": [{"nearest_O_Å": 2.342, "its_metals": "In at 1.87 Å (5 O), In at 2.12 Å (6 O)", "Bader_charge_e": -0.44}]}, "end_over_the_start_eV": {"r²SCAN": 0.12, "HSE06": 0.09, "DD-PBE0": 0.09, "HISS": 0.06, "HSE06, relaxed": 0.09}, "barrier_eV": {"r²SCAN": 1.09, "HSE06": 1.17, "DD-PBE0": 1.18, "HISS": 1.33, "HSE06, relaxed": 1.15}, "barrier's_range_across_methods": {"eV": 0.24, "percent_of_their_mean": 20}, "zero-point_change_eV": -0.09, "rates": {"100 °C": {"prefactor_THz": 950.0, "log10_of_the_rate_per_second": {"HSE06": -0.9, "DD-PBE0": -0.9, "HISS": -3.0, "HSE06, relaxed": -0.6}, "range_in_decades": 2.4, "H's_rate_over_D's": 1.8}, "250 °C": {"prefactor_THz": 590.0, "log10_of_the_rate_per_second": {"HSE06": 3.5, "DD-PBE0": 3.4, "HISS": 2.0, "HSE06, relaxed": 3.7}, "range_in_decades": 1.7, "H's_rate_over_D's": 1.6}, "400 °C": {"prefactor_THz": 480.0, "log10_of_the_rate_per_second": {"HSE06": 5.9, "DD-PBE0": 5.9, "HISS": 4.7, "HSE06, relaxed": 6.1}, "range_in_decades": 1.4, "H's_rate_over_D's": 1.5}}, "notes": ["At the saddle, in r²SCAN, the highest filled level lies over the conduction edge or within 0.3 eV of it, so in a larger cell the band may take its electrons."]}]}], "note_on_the_runs": "A run of rough relaxations has up to four, with the time of all and the steps of the longest.", "run_times": ["rough r²SCAN relaxations of a search, in our DFT code, 11 runs (156 atoms): 247 to 1,039 s each on 4 vCPUs (AMD EPYC, Intel Xeon).", "rough r²SCAN bands, with their saddles and descents, in our DFT code, 48 runs (156 atoms): 226 to 4,894 s each on 4 vCPUs (AMD EPYC, Intel Xeon).", "r²SCAN saddle search and single point, in our DFT code, 6 runs (156 atoms): 275 to 756 s each on 8 vCPUs (AMD EPYC, Intel Xeon).", "single points in HSE06, DD-PBE0, HISS, with the search for lower states, in our DFT code, 10 runs (156 atoms): 40 to 94 s each on one H100.", "HSE06 saddle search and single point, in our DFT code, 5 runs (156 atoms): 29 to 40 s each on one H100.", "r²SCAN relaxation and single point, in our DFT code, 5 runs (156 atoms): 234 to 574 s each on 8 vCPUs (AMD EPYC, Intel Xeon).", "HSE06 relaxation and single point, in our DFT code, 5 runs (156 atoms): 23 to 24 s each on one H100.", "the whole cell's rough r²SCAN force constants, by finite differences, in our DFT code, 7 runs (156 atoms): 152 to 293 s each on one H100."]}